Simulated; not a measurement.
{"material": "amorphous La₀.₇Al₀.₃O₁.₅ on monolayer WS₂", "family": "amorphous insulators on monolayer channels", "design": {"channel": "WS2", "host": "La", "guest": "Al", "share": 0.3, "nitrogen": 0}, "what": "one periodic stack of amorphous La₀.₇Al₀.₃O₁.₅ and monolayer WS₂, with two interfaces", "formula": "Al13La31W12H8O70S24", "method": "A stack is periodic, with one perfect trigonal prismatic sheet of 12 formula units between the two faces of a film of the insulator. The film was melted and quenched alone by the learned potential PET-MAD, with every mass set to 25 u, and four hydrogens on each face, which extra anions balance (two H₂O in an oxide). Restraints kept it within 21 Å, the anions apart, and each hydrogen on an anion near its face. That potential, with D3's dispersion, laid the sheet on the film and set the stack's height. Then r²SCAN+rVV10 relaxed its atoms for up to about eight steps at Γ, and r²SCAN at one other k-point lined up the sheet and the film's middle by the potentials at their atoms. The insulator's edges are medians over 6 cells of the glass alone, which PET-MAD quenched and r²SCAN relaxed. They are from PBE0 with 1/ε∞ of exact exchange, in one snapshot of PET-MAD's zero-point and 300 K vibrations. The sheet is cut from the 2H crystal, as r²SCAN+rVV10 relaxes that. Its edges are the free sheet's in HSE06, each moved as spin–orbit coupling moves r²SCAN's. The code is our DFT code, but for the crystal, the spin–orbit shifts and the glass's ε∞, which are VASP's.", "check_against_measurements": {"summary": "This method failed its check, against 20 barriers for holes by photoemission on MoS₂ and WS₂ of one or more layers. A change of insulator was 1.31 eV off (root mean square), where 0.5 was allowed and predicting no change gives 1.28. The values were 1.0 eV off, and the worst, one each of TiO₂ and ZnO, 2.5 eV. Three changes of channel on silica were 0.95 eV off, against 0.57. Six conduction edges by internal photoemission were from 0.4 eV too low to 1.4 eV too high. These figures are from before hydrogen was tethered to the anions in the melt. The channel's gap, which the barrier for electrons subtracts, is unchecked, as are the density, the permittivity and the bonds.", "properties": {}}, "caveats": ["The barriers rest on the dipoles of the film's faces, which the potential and the assumed amount of hydrogen set, and the standard errors leave that out. The potential feels no long-range field, and nothing keeps a film unpolarised. So a stack's barriers are for the film's middle, between faces whose own can differ by 2 eV. An insulator that is grown on a sheet may meet it quite differently, and its screening of the sheet's gap isn't included.", "A stack has a gap if r²SCAN gives it over 0.3 eV at its one k-point. The others are averaged in, and the mean is unsound if they are the majority.", "By our own rule, a cell is partly crystallised if its cations' strongest Bragg peak is over half a perfect crystal's. Glassy ones have 0.15 to 0.4 of it, and some lie between.", "The hybrid's gaps of these glasses can miss those of real films by about 2 eV either way. Silica's is 9.9 eV against a measured 8.9 (Afanas'ev and Stesmans, 2000).", "The quick quench leaves defects in some films, such as molecules of water, or silicon with under four anions."], "this_stack": {"electron_barrier_ev": 3.189, "hole_barrier_ev": 0.228, "r2scan_gap_at_one_k_point_ev": 1.061}, "mean_of_all_stacks": {"electron_barrier_ev": 3.271, "hole_barrier_ev": 0.147, "percent_with_a_gap": 100.0}, "partly_crystallised": false, "strongest_bragg_peak_of_the_cations": 0.275, "closest_pair_across_without_hydrogen": {"atoms": "S–O", "angstrom": 2.79}, "hydrogens_on_no_anion": 0, "oxygens_with_two_or_more_hydrogens": 0, "quench_ps": 15.3, "structure_from_learned_potential": {"lattice_angstrom": [[10.97, 0.0, 0.0], [-5.485, 9.5, 0.0], [0.0, 0.0, 25.964]], "sites_fractional": [["W", 0.178, 0.6729, 0.0562], ["S", 0.8442, 0.3415, 0.9958], ["S", 0.8447, 0.3428, 0.1165], ["W", 0.3447, 0.0095, 0.0563], ["S", 0.0108, 0.6743, 0.996], ["S", 0.0122, 0.6748, 0.1143], ["W", 0.1771, 0.1756, 0.0556], ["S", 0.8427, 0.8416, 0.9965], ["S", 0.8453, 0.8419, 0.1165], ["W", 0.3437, 0.5072, 0.0566], ["S", 0.0098, 0.1746, 0.9957], ["S", 0.0107, 0.175, 0.1166], ["W", 0.5118, 0.8406, 0.0576], ["S", 0.1782, 0.5083, 0.9957], ["S", 0.1773, 0.5076, 0.1167], ["W", 0.5103, 0.3408, 0.0561], ["S", 0.1775, 0.0075, 0.9957], ["S", 0.1766, 0.0097, 0.1152], ["W", 0.6769, 0.6747, 0.0568], ["S", 0.3449, 0.3419, 0.9954], ["S", 0.3436, 0.3402, 0.1163], ["W", 0.8451, 0.0091, 0.0564], ["S", 0.5106, 0.6748, 0.997], ["S", 0.5105, 0.6734, 0.1176], ["W", 0.6775, 0.1763, 0.0563], ["S", 0.3459, 0.8413, 0.9987], ["S", 0.3435, 0.8417, 0.1167], ["W", 0.8433, 0.5072, 0.0557], ["S", 0.5112, 0.1745, 0.9959], ["S", 0.5103, 0.1749, 0.1166], ["W", 0.0109, 0.8421, 0.0555], ["S", 0.6773, 0.5093, 0.9961], ["S", 0.6775, 0.508, 0.1166], ["W", 0.0111, 0.3416, 0.0562], ["S", 0.6762, 0.0071, 0.9963], ["S", 0.6786, 0.0104, 0.116], ["O", 0.1438, 0.3385, 0.573], ["O", 0.8634, 0.0868, 0.7905], ["La", 0.7896, 0.9318, 0.409], ["O", 0.1393, 0.1331, 0.2464], ["La", 0.8585, 0.6966, 0.3472], ["La", 0.7949, 0.6172, 0.7932], ["O", 0.5033, 0.0813, 0.4485], ["Al", 0.163, 0.4676, 0.7115], ["O", 0.5085, 0.8156, 0.4251], ["O", 0.1886, 0.838, 0.5234], ["La", 0.4435, 0.9096, 0.8843], ["O", 0.6422, 0.0738, 0.841], ["La", 0.5431, 0.6727, 0.2735], ["La", 0.8804, 0.0334, 0.2737], ["O", 0.0223, 0.0593, 0.8655], ["La", 0.3299, 0.3955, 0.5154], ["O", 0.6502, 0.8155, 0.6022], ["O", 0.3912, 0.8031, 0.2797], ["Al", 0.1431, 0.9766, 0.2591], ["O", 0.5482, 0.2037, 0.6136], ["La", 0.9375, 0.1744, 0.531], ["O", 0.735, 0.8441, 0.3267], ["O", 0.2372, 0.9878, 0.3151], ["O", 0.1971, 0.8498, 0.725], ["O", 0.7332, 0.3973, 0.8427], ["Al", 0.4259, 0.1869, 0.4557], ["O", 0.5402, 0.1949, 0.7602], ["O", 0.3437, 0.8204, 0.804], ["La", 0.4537, 0.9563, 0.7311], ["La", 0.3213, 0.0125, 0.5966], ["La", 0.4275, 0.9613, 0.364], ["O", 0.8951, 0.0639, 0.6172], ["La", 0.4308, 0.6716, 0.6438], ["O", 0.8867, 0.5958, 0.6081], ["O", 0.6584, 0.0316, 0.5284], ["La", 0.2533, 0.711, 0.4713], ["O", 0.8483, 0.747, 0.8803], ["O", 0.242, 0.0884, 0.7893], ["La", 0.6796, 0.0807, 0.6201], ["Al", 0.1821, 0.0023, 0.7283], ["La", 0.8781, 0.8388, 0.598], ["O", 0.7353, 0.3224, 0.485], ["O", 0.791, 0.1368, 0.4386], ["Al", 0.4633, 0.644, 0.402], ["La", 0.0573, 0.5238, 0.5842], ["La", 0.1021, 0.2013, 0.7955], ["O", 0.8158, 0.5648, 0.4317], ["O", 0.0346, 0.5079, 0.4853], ["O", 0.6905, 0.8789, 0.2217], ["O", 0.3518, 0.0635, 0.8878], ["O", 0.6497, 0.1198, 0.3413], ["Al", 0.7906, 0.5796, 0.6662], ["O", 0.1041, 0.0167, 0.5813], ["La", 0.4982, 0.3412, 0.704], ["La", 0.8848, 0.6659, 0.2203], ["O", 0.0068, 0.9322, 0.3897], ["Al", 0.8809, 0.4496, 0.4475], ["O", 0.1618, 0.8601, 0.2166], ["O", 0.9599, 0.8689, 0.2699], ["O", 0.721, 0.7835, 0.7925], ["O", 0.7713, 0.4699, 0.7179], ["O", 0.0218, 0.2962, 0.7156], ["La", 0.1327, 0.3428, 0.3934], ["La", 0.1095, 0.9826, 0.4882], ["O", 0.2821, 0.0686, 0.4174], ["O", 0.3558, 0.1772, 0.5183], ["La", 0.119, 0.2024, 0.6514], ["O", 0.182, 0.5696, 0.6564], ["La", 0.778, 0.2443, 0.7743], ["O", 0.5316, 0.7586, 0.8708], ["O", 0.0382, 0.0307, 0.7207], ["O", 0.0341, 0.719, 0.8083], ["Al", 0.1781, 0.0541, 0.3651], ["O", 0.9689, 0.6175, 0.2896], ["O", 0.3081, 0.4325, 0.7012], ["La", 0.6794, 0.3991, 0.5672], ["Al", 0.2197, 0.2919, 0.2822], ["O", 0.5404, 0.4667, 0.782], ["O", 0.3854, 0.5921, 0.3419], ["Al", 0.6622, 0.1385, 0.4781], ["Al", 0.8059, 0.2089, 0.3743], ["O", 0.1201, 0.2185, 0.4695], ["O", 0.9184, 0.3884, 0.3885], ["O", 0.4994, 0.3619, 0.4392], ["O", 0.1754, 0.5648, 0.7661], ["O", 0.4357, 0.9009, 0.6378], ["O", 0.3129, 0.3749, 0.8496], ["O", 0.3271, 0.5244, 0.4438], ["La", 0.7735, 0.9378, 0.8623], ["La", 0.5942, 0.7811, 0.518], ["La", 0.1159, 0.9125, 0.8679], ["La", 0.4521, 0.6286, 0.7988], ["O", 0.6161, 0.5001, 0.6382], ["Al", 0.1737, 0.7239, 0.7753], ["Al", 0.6437, 0.5276, 0.4507], ["O", 0.2905, 0.1143, 0.6768], ["O", 0.2178, 0.2231, 0.3451], ["O", 0.8359, 0.751, 0.6837], ["La", 0.4639, 0.2521, 0.8372], ["O", 0.6307, 0.6564, 0.4131], ["O", 0.6124, 0.5591, 0.5157], ["O", 0.376, 0.4145, 0.2492], ["O", 0.861, 0.9181, 0.503], ["O", 0.2169, 0.7324, 0.3846], ["O", 0.3643, 0.6432, 0.5456], ["O", 0.123, 0.3759, 0.2963], ["O", 0.7084, 0.602, 0.275], ["O", 0.8557, 0.3118, 0.5815], ["O", 0.1929, 0.7579, 0.9039], ["La", 0.1672, 0.6082, 0.3098], ["O", 0.9138, 0.1393, 0.3541], ["O", 0.6938, 0.0808, 0.7081], ["La", 0.7834, 0.9217, 0.7215], ["O", 0.5168, 0.773, 0.7225], ["H", 0.3886, 0.8577, 0.2511], ["H", 0.6695, 0.9029, 0.1883], ["H", 0.2218, 0.888, 0.1869], ["H", 0.3902, 0.3767, 0.2177], ["H", 0.7764, 0.3993, 0.8752], ["H", 0.8106, 0.6893, 0.9105], ["H", 0.2803, 0.3698, 0.8845], ["H", 0.1339, 0.6637, 0.8914]]}, "structure_after_r2scan": {"lattice_angstrom": [[10.97, 0.0, 0.0], [-5.485, 9.5, 0.0], [0.0, 0.0, 25.964]], "sites_fractional": [["W", 0.1739, 0.7324, 0.0535], ["S", 0.8398, 0.3996, 0.9928], ["S", 0.8396, 0.4018, 0.1139], ["W", 0.3401, 0.0688, 0.0537], ["S", 0.0086, 0.7339, 0.9924], ["S", 0.0067, 0.7345, 0.1114], ["W", 0.1726, 0.2333, 0.0534], ["S", 0.8391, 0.9012, 0.9926], ["S", 0.8416, 0.9008, 0.1137], ["W", 0.3389, 0.5664, 0.0541], ["S", 0.0064, 0.2342, 0.993], ["S", 0.0067, 0.2337, 0.1144], ["W", 0.5077, 0.9002, 0.0545], ["S", 0.1731, 0.5663, 0.9931], ["S", 0.1729, 0.5667, 0.1149], ["W", 0.5059, 0.4, 0.0537], ["S", 0.175, 0.0685, 0.9922], ["S", 0.1722, 0.0669, 0.1139], ["W", 0.6732, 0.7346, 0.0536], ["S", 0.3393, 0.4006, 0.9931], ["S", 0.3388, 0.3992, 0.1142], ["W", 0.8403, 0.0676, 0.0537], ["S", 0.5052, 0.733, 0.9935], ["S", 0.5062, 0.7322, 0.1146], ["W", 0.6721, 0.2341, 0.0537], ["S", 0.3403, 0.9012, 0.995], ["S", 0.3411, 0.9013, 0.1138], ["W", 0.8392, 0.5672, 0.0524], ["S", 0.5059, 0.234, 0.9927], ["S", 0.5062, 0.2344, 0.1145], ["W", 0.0073, 0.9019, 0.0524], ["S", 0.6713, 0.5671, 0.9928], ["S", 0.6734, 0.5677, 0.1138], ["W", 0.007, 0.4006, 0.0539], ["S", 0.6726, 0.0669, 0.9932], ["S", 0.6743, 0.0685, 0.1143], ["O", 0.1482, 0.3207, 0.5744], ["O", 0.8605, 0.0641, 0.7913], ["La", 0.7924, 0.9176, 0.4105], ["O", 0.1393, 0.1188, 0.2463], ["La", 0.852, 0.6796, 0.3473], ["La", 0.795, 0.5942, 0.7931], ["O", 0.5097, 0.0672, 0.4466], ["Al", 0.167, 0.4495, 0.7139], ["O", 0.5159, 0.8006, 0.4274], ["O", 0.194, 0.8228, 0.5254], ["La", 0.4433, 0.8889, 0.8836], ["O", 0.647, 0.059, 0.8475], ["La", 0.5412, 0.667, 0.2742], ["La", 0.8804, 0.0191, 0.2755], ["O", 0.0244, 0.0413, 0.8686], ["La", 0.3347, 0.3784, 0.5162], ["O", 0.6534, 0.7971, 0.6033], ["O", 0.3773, 0.785, 0.2779], ["Al", 0.1414, 0.9612, 0.2583], ["O", 0.5484, 0.1871, 0.6154], ["La", 0.9426, 0.1565, 0.5322], ["O", 0.7343, 0.8263, 0.3264], ["O", 0.236, 0.9695, 0.3135], ["O", 0.1859, 0.8232, 0.7257], ["O", 0.731, 0.3787, 0.8447], ["Al", 0.4301, 0.171, 0.4544], ["O", 0.5388, 0.1718, 0.7613], ["O", 0.3396, 0.8123, 0.8055], ["La", 0.4476, 0.935, 0.7284], ["La", 0.3233, 0.9967, 0.5965], ["La", 0.4301, 0.9435, 0.3651], ["O", 0.8969, 0.0466, 0.6197], ["La", 0.4314, 0.65, 0.6436], ["O", 0.8876, 0.5785, 0.6083], ["O", 0.6613, 0.0153, 0.5278], ["La", 0.2582, 0.6925, 0.4746], ["O", 0.8549, 0.7369, 0.8854], ["O", 0.2385, 0.062, 0.7913], ["La", 0.6808, 0.0623, 0.62], ["Al", 0.1787, 0.9798, 0.7295], ["La", 0.8834, 0.822, 0.5993], ["O", 0.7379, 0.3075, 0.4841], ["O", 0.7993, 0.1259, 0.4388], ["Al", 0.4682, 0.63, 0.403], ["La", 0.0567, 0.5042, 0.5855], ["La", 0.1009, 0.1805, 0.7958], ["O", 0.8191, 0.5482, 0.4303], ["O", 0.0377, 0.4895, 0.4851], ["O", 0.6803, 0.884, 0.2213], ["O", 0.3516, 0.048, 0.8939], ["O", 0.6555, 0.0984, 0.3409], ["Al", 0.7917, 0.561, 0.6665], ["O", 0.1078, 0.006, 0.5802], ["La", 0.4992, 0.3194, 0.7035], ["La", 0.8854, 0.6444, 0.2212], ["O", 0.0066, 0.9131, 0.3882], ["Al", 0.8851, 0.4339, 0.447], ["O", 0.1595, 0.8541, 0.2117], ["O", 0.9577, 0.8502, 0.267], ["O", 0.719, 0.7581, 0.793], ["O", 0.7734, 0.4511, 0.7183], ["O", 0.0245, 0.2792, 0.7201], ["La", 0.1365, 0.3245, 0.3959], ["La", 0.1132, 0.9643, 0.4884], ["O", 0.2848, 0.0498, 0.4166], ["O", 0.3646, 0.1624, 0.5176], ["La", 0.1214, 0.1855, 0.6525], ["O", 0.1817, 0.5458, 0.6579], ["La", 0.776, 0.2219, 0.7745], ["O", 0.5294, 0.736, 0.8718], ["O", 0.0381, 0.0122, 0.7218], ["O", 0.0337, 0.6907, 0.8127], ["Al", 0.179, 0.0348, 0.3648], ["O", 0.9655, 0.5985, 0.2904], ["O", 0.3108, 0.4128, 0.704], ["La", 0.68, 0.3802, 0.5675], ["Al", 0.2246, 0.2764, 0.2829], ["O", 0.542, 0.4441, 0.7825], ["O", 0.3918, 0.5886, 0.3425], ["Al", 0.6671, 0.1238, 0.4777], ["Al", 0.8105, 0.1942, 0.374], ["O", 0.1248, 0.2012, 0.4696], ["O", 0.9242, 0.3746, 0.3874], ["O", 0.5013, 0.3443, 0.4362], ["O", 0.1868, 0.5515, 0.768], ["O", 0.4342, 0.8808, 0.6367], ["O", 0.3127, 0.3568, 0.8481], ["O", 0.3322, 0.5083, 0.4439], ["La", 0.773, 0.9147, 0.8618], ["La", 0.6001, 0.7641, 0.519], ["La", 0.1181, 0.8945, 0.868], ["La", 0.453, 0.6034, 0.7977], ["O", 0.6173, 0.4828, 0.6387], ["Al", 0.1724, 0.7037, 0.7765], ["Al", 0.6457, 0.5083, 0.4496], ["O", 0.2908, 0.0908, 0.6788], ["O", 0.2189, 0.205, 0.3455], ["O", 0.8387, 0.7318, 0.6849], ["La", 0.4639, 0.2312, 0.8371], ["O", 0.6346, 0.6384, 0.4115], ["O", 0.6138, 0.5383, 0.5145], ["O", 0.3897, 0.3999, 0.2553], ["O", 0.8651, 0.9019, 0.5032], ["O", 0.2236, 0.7178, 0.3876], ["O", 0.3687, 0.6224, 0.5467], ["O", 0.1317, 0.3646, 0.2944], ["O", 0.7035, 0.5874, 0.2702], ["O", 0.8553, 0.2934, 0.5815], ["O", 0.1895, 0.7301, 0.9084], ["La", 0.1628, 0.5872, 0.3146], ["O", 0.9189, 0.1245, 0.3543], ["O", 0.6908, 0.0604, 0.7088], ["La", 0.7804, 0.9003, 0.7215], ["O", 0.5142, 0.753, 0.7228], ["H", 0.3608, 0.8409, 0.2531], ["H", 0.6324, 0.9203, 0.2007], ["H", 0.2349, 0.8817, 0.1873], ["H", 0.4564, 0.3699, 0.2469], ["H", 0.773, 0.3674, 0.8756], ["H", 0.8051, 0.656, 0.9073], ["H", 0.2801, 0.3566, 0.8827], ["H", 0.1301, 0.6495, 0.8873]]}, "definitions": "The barrier for holes is the channel's valence edge less the insulator's, and that for electrons is the insulator's conduction edge less the channel's. By our own rule, the glass's valence edge passes over one filled level for every 20 anions, which in oxides usually puts it 0.2 to 0.7 eV under the highest, and with nitrogen can put it further. Its conduction edge passes over up to as many empty levels that are spread over fewer than ten atoms.", "run_times": ["r²SCAN and HSE06 on the channel in our DFT code, 2 runs (3 to 12 atoms): 22 to 28 s each on 16 vCPUs (AMD EPYC, Intel Xeon).", "melt, quench and vibrations of the glass with PET-MAD, 6 runs (100 atoms): 1,392 to 1,941 s each on 4 vCPUs (AMD EPYC).", "r²SCAN relaxation of the glass in our DFT code, 6 runs (100 atoms): 110 to 1,092 s each on 16 vCPUs (AMD EPYC, Intel Xeon).", "levels of the glass in our DFT code, once with HSE06 and twice with dielectric-dependent PBE0, 6 runs (100 atoms): 223 to 820 s each on 16 vCPUs (AMD EPYC, Intel Xeon).", "melt and quench of the film with PET-MAD, 16 runs (122 atoms): 1,803 to 2,709 s each on 4 vCPUs (AMD EPYC).", "relaxation of the sheet on the film with PET-MAD and D3, 16 runs (158 atoms): 371 to 807 s each on 4 vCPUs (AMD EPYC).", "r²SCAN+rVV10 relaxation of the stack in our DFT code, 16 runs (158 atoms): 86 to 162 s each on 16 vCPUs (AMD EPYC)."]}